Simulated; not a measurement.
{"formula": "Cu2(NO3)4·5H2O", "space_group": "C2/c", "property": "magnetic ground state among collinear orders", "method": {"name": "r²SCAN+U+rVV10 (U = 3 eV on Cu)", "program": "dft", "known_error": "It can choose the wrong order, or give one to a crystal that really has none, and on three antiferromagnets of divalent Cu in our tests, r²SCAN with a U made the strongest coupling 1.3 to 1.9 times the measured one. Its competing phases and elements may have used any of our builds. Put on one zero, their energies agreed within 0.13 meV per atom in nine of ten, but about one magnetic run in fifty ended in another state."}, "notes": ["The moments are spins alone, and a site's is that within a sphere whose radius is about 0.4 of its atom's shortest bond.", "A label such as O4 counts that element's sites, in the structure's order.", "In our tests on ten oxides and oxychlorides of divalent Cu, the gap in r²SCAN with a U missed measured ones by 0.4 eV on average, and was from 1.0 too narrow to 0.4 too wide."], "caution": "Some of these results are doubtful; see the notes after them.", "values": {"magnetic_order": "antiferromagnetic", "kind_of_order_is_decided_in_this_method": false, "net_moment_μB_per_formula_unit": 0.0, "site_moments_μB": {"Cu": [0.74, -0.74], "O4": [0.05, -0.05], "O7": [0.05, -0.05]}, "list_of_orders": [{"order": "the ground state's order (spins opposed in none of the Cu–Cu pairs at 4.87 Å, all at 5.22 Å, all at 5.87 Å and all at 5.92 Å)", "energy_meV_per_magnetic_atom": -0.3}, {"order": "spins opposed in none of the Cu–Cu pairs at 4.87 Å, all at 5.22 Å, none at 5.87 Å and none at 5.92 Å", "energy_meV_per_magnetic_atom": -0.3}, {"order": "spins opposed in all of the Cu–Cu pairs at 4.87 Å, all at 5.22 Å, none at 5.87 Å and half at 5.92 Å", "energy_meV_per_magnetic_atom": -0.2}, {"order": "spins opposed in none of the Cu–Cu pairs at 4.87 Å, all at 5.22 Å, all at 5.87 Å and none at 5.92 Å", "energy_meV_per_magnetic_atom": -0.2}, {"order": "parallel spins", "energy_meV_per_magnetic_atom": 0}]}, "structure": {"cell": {"a": 21.935, "b": 4.868, "c": 15.524, "beta": 133.57}, "sites": [["Cu", "8f", 0.124, 0.0168, 0.0107], ["N", "8f", 0.0964, 0.4242, 0.5871], ["N", "8f", 0.17, 0.0268, 0.3879], ["H", "8f", -0.0001, 0.2224, 0.823], ["H", "8f", 0.0309, 0.0608, 0.624], ["H", "8f", 0.0494, 0.4127, 0.2972], ["H", "8f", 0.2255, 0.3762, 0.8392], ["H", "8f", 0.2327, 0.3027, 0.3331], ["O", "4e", 0, 0.5305, 0.25], ["O", "8f", 0.006, 0.0471, 0.8614], ["O", "8f", 0.0755, 0.4354, 0.1283], ["O", "8f", 0.0883, 0.1594, 0.5845], ["O", "8f", 0.1255, 0.4826, 0.047], ["O", "8f", 0.1573, 0.2668, 0.3986], ["O", "8f", 0.1572, 0.1691, 0.9284], ["O", "8f", 0.1954, 0.0292, 0.839], ["O", "8f", 0.2423, 0.0204, 0.6589]], "relaxed_in": "r²SCAN+U+rVV10 (U = 3 eV on Cu)", "starting_structure": "a calculated one from the Materials Project"}, "ground_state": {"method": "r²SCAN+U+rVV10", "program": "dft", "energy_above_hull_meV_per_atom": 0}, "notes_on_the_results": {"notes": ["By their coarse meshes of k-points, the list's energies can be several meV off.", "The lowest orders that were compared lie within 1 meV per magnetic atom of each other, so in this method the crystal would order only below about 10 K, if at all, unless other pairs of spins couple more strongly.", "The magnetic order is undecided, since the lowest states are too close to rank with confidence. One of them has a net moment of 1.0 μB per formula unit, and the values are for another. Spins are parallel out to 4.87 Å, and opposed in all of the Cu–Cu pairs at 5.22 Å and in all at 5.87 Å. The spins form alternating (100) layers, 4.0 Å apart.", "This is the lowest state found from 17 collinear starts. The list's distances and energies, per Cu, are from rougher runs with fewer k-points, on the structure relaxed from parallel spins. With the full k-points, and relaxed only where that promised a gain, this state lies 0.3 meV per Cu below parallel spins. Relaxing this order promised next to no gain, so its structure is the one to which the parallel start relaxed. In the rougher runs, an opposed order at −0.2 meV per Cu has a gap in r²SCAN+U+rVV10 that is 0.08 eV wider than parallel spins'. The list leaves out further states, from −0.2 up.", "The electrons with a U may settle in several states, and this is the lowest that a search found in this cell."]}}